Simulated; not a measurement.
{"formula": "CuHg2BS4", "space_group": "I-4", "property": "point defect", "of": {"defect": "Hg on Cu's site"}, "method": {"name": "HSE06 supercell at one k-point, with the atoms held where r²SCAN left them after a search in PBEsol, and corrected for its size", "program": "VASP 6.6.1, with our DFT code for the band gap and the permittivities, and pydefect 0.10.1 for the correction"}, "notes": ["Only the nearest neighbours are listed, so longer bonds may be left out.", "A shallow level's depth isn't the hybrid's own, since the model takes its mass and permittivity from the study in r²SCAN.", "The remaining notes are on the crystal's structure and ground state.", "r²SCAN puts Cu's and Ag's filled d levels too high, so such a compound's gap is typically 0.6 to 1.1 eV too narrow, and can close."], "caution": "Some of these results are doubtful; see the notes after them.", "structure": {"cell": {"a": 5.493, "c": 10.195}, "sites": [["Cu", "2a", 0, 0, 0], ["Hg", "2b", 0, 0, 0.5], ["Hg", "2c", 0, 0.5, 0.25], ["B", "2d", 0, 0.5, 0.75], ["S", "8g", 0.1786, 0.2794, 0.8638]], "relaxed_in": "r²SCAN", "starting_structure": "a calculated one from the Alexandria database"}, "values": {"host_band_gap_eV": 1.25, "stable_charges": [1, 0], "further_charges_may_be_stable": true, "transition_levels": [{"charges": "+1/0", "above_valence_band_eV": 1.25, "below_conduction_band_eV": 0.0, "kind": "shallow donor"}]}, "ground_state": {"method": "r²SCAN", "program": "our DFT code", "energy_above_hull_meV_per_atom": 34, "magnetic_order": "none"}, "notes_on_the_results": {"notes": ["Charges from +1 to −1 were calculated, in a supercell of 48 atoms whose images lie 10.1 Å apart. There, at one mean-value k-point, away from Γ, VASP relaxed ten defect structures with PBEsol, and then, with r²SCAN, the best at each charge that the defect held. A relaxation stops, often at its first step in the second functional, once it is predicted to gain under 4 meV more in the first or 8 meV in the second, and that gain is counted. One that runs out of steps may have up to 50 meV left. The size correction (after Kumagai and Oba) uses a static permittivity of 17.2 to 19.8 by axis, from our DFT code's perturbation theory with r²SCAN. That functional gives this crystal a direct gap of only 0.44 eV, so the permittivity is a rough one, from a coarse k-mesh that avoids the points of high symmetry.", "VASP then ran HSE06 on two of the defect's structures and on the perfect cell, with the atoms held. Those are the states that were stable in r²SCAN or might become so, and the hybrid hasn't tested any other charge. The valence-band top is the perfect cell's highest level, moved by r²SCAN's step from its k-point to the true top, and the gap of 1.3 eV is HSE06's by our DFT code. These values leave out spin–orbit coupling, which hardly changes the ground state's gap.", "As the Fermi level rises through the gap, the defect's charge goes from +1 to 0. (+1/0) is shallow: no deeper state of its electron was found, and a hydrogen-like model with a calculated band mass of 0.14 free-electron masses binds it by under 0.01 eV. No negative state was found to be stable in the gap.", "Counting from the valence-band top, the study from r²SCAN's energies, in the same gap, has (+1/0) shallow, under 0.01 eV from the conduction-band bottom by a hydrogen-like model.", "At a charge of +1, it has 4 S at 2.51 to 2.53 Å, where Cu had 4 S at 2.29 Å.", "In HSE06 some of the charge is in a band at a charge of 0, so that state is left out.", "At a charge of −1 the extra electrons spread widely from each of the search's usual starting structures that settled in PBEsol, whose conduction band lies too low. So four distorted starting structures were relaxed again at a k-point where that band lies 0.67 eV higher. None gave a settled structure with those electrons localised in the gap. A DX centre isn't ruled out.", "These further numbers aren't settled. A state at a charge of 0 isn't counted, since some of the charge is in a band. If it is counted, then by HSE06's own states, at +1 and 0, (+1/0) lies 0.32 eV inside the conduction band. The energy of so spread an electron depends on the cell. At its one k-point, the perfect crystal's lowest empty level lies 0.59 eV above the conduction-band bottom, and the electron gains up to 0.14 eV by exchange with itself."], "on_the_method": {"known_error": "This sort of defect wasn't checked systematically, but donors' levels deeper than 0.1 eV were 0.3 eV from measured ones on average, and anion vacancies' 0.5 eV."}}, "run_times": {"this_property": ["Our DFT code, HSE06 single point with band energies (8 atoms, 5×5×5 k-mesh, bands at 2 k-points): 1.9 min on 16 vCPUs (Intel Xeon).", "Our DFT code, r²SCAN single point with band energies (8 atoms, 128 k-points, bands at 4 k-points): 4 s on 4 vCPUs (AMD EPYC 9R45).", "Our DFT code, r²SCAN DFPT permittivity and Born charges with their ground state (8 atoms, 4×4×4 k-mesh): 3.5 min on 4 vCPUs (AMD EPYC 9R14).", "Our DFT code, r²SCAN DFPT Γ-point phonons with their ground state (8 atoms, 4×4×4 k-mesh): 15 min on 4 vCPUs (AMD EPYC 9R45).", "pydefect, finite-size charge corrections, 10 runs: 2 s each on 4 vCPUs, summing to 20 s.", "Its runs, timed or not, include those on the perfect crystal, and the semilocal search for the defect's structures."]}}